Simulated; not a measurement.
{"formula": "CrSn2", "space_group": "Fddd", "property": "optical response and colour of a metal", "method": {"name": "r²SCAN", "program": "dft", "known_error": "In our tests on 21 metals, its reflectance near 633 nm missed the measured one by 4 percentage points in the median, but by 19 to 28 in copper, TiN and AuAl₂, and in an earlier test by 38 in VN."}, "notes": ["The spectrum is that of independent particles, without local fields or spin–orbit coupling. The free electrons' damping isn't calculated, but taken as 0.1 eV. The transitions between bands are smeared by 0.1 eV, and their lifetimes, which would smooth peaks and dips, are left out.", "A reflectance is a flat surface's at normal incidence, and the colour is that of its mirror reflection in daylight. They and ε are means over polarisations. The film is free-standing and has that mean ε, and the sunlight is AM1.5G. The sphere is far smaller than the wavelength, and a value for a range is a mean over photon energy.", "These are the figures of the magnetic order that is given, and can change much with that order. The plasma energy and colour can be far off if the moments are false. Its magnetic order, with its orbitals, has less symmetry than the structure, and so adds to any difference between polarisations. Domains, or warmth, would average that part out.", "The lowest plasmon is taken as the first energy at which ε₁ rises through zero with an ε₂ under 2, or under 5 if that zero is sharp. The strongest peak of energy loss can lie far higher. Over 8 eV ε₁ often grazes zero, so the plasmon can be many eV wide, and another zero could have counted. Its energy hasn't been tested against measurement.", "The remaining notes are on the crystal's structure and ground state.", "A real form can lie above another if it is made at high pressure or temperature. DFT can also misrank two forms, as r²SCAN puts rutile above anatase, and hcp Co above bcc.", "r²SCAN puts the magnetic metals Cr, Fe and Co too low in energy beside many of their compounds, so one that has been made can seem unstable, most of all where that element is among its competing phases. r²SCAN puts grey tin, the reference for Sn, about 0.1 eV per atom too far below white tin, the metal (against the real difference in Mehl et al., arXiv:2010.07168). So a metal's formation energy can be about 0.1 eV too high for each Sn atom, as our fit to measured intermetallics also finds, with a wide scatter. That changes its energy above the hull only where elemental Sn is a competing phase.", "r²SCAN can give a metal moments that are too large, or that the real one lacks, and can choose the wrong order.", "r²SCAN's large moments on Cr made several metals' volumes over 5% too large in our tests."], "caution": "The crystal's structure or ground state is in some doubt; see the notes after the results.", "values": {"unscreened_plasma_energy_of_free_electrons_eV": 2.81, "polarisation_of_plasmon_and_onset": "along a", "lowest_plasmon_eV": 14.77, "interband_onset_eV": null, "reflectance_percent": {"450 nm": 62, "550 nm": 61, "633 nm": 63, "650 nm": 63}, "permittivity_at_633_nm": {"ε1": -4.9, "ε2": 28}, "interband_ε2": {"0.5 eV": 102, "0.75 eV": 78, "1 eV": 56, "1.25 eV": 49, "1.5 eV": 38, "2 eV": 28, "3 eV": 20, "5 eV": 8.1}, "plasmonic_quality_−ε1/ε2_at_633_nm": 0.17, "colour_CIELAB": {"L*": 83, "a*": 0, "b*": 0, "C*": 0}, "sunlight_absorbed_by_an_opaque_piece_percent": 34, "daylight_through_a_10_nm_film_percent": 15, "width_of_hyperbolic_range_eV": null, "absorption_of_a_small_sphere_in_water_um2_per_um3": {"400 to 700 nm": 11, "700 to 1350 nm": 3.5}, "mean_interband_ε2_from_800_to_2500_nm": 61}, "structure": {"origin_choice": 2, "cell": {"a": 5.62, "b": 9.803, "c": 18.782}, "sites": [["Cr", "16g", 0.125, 0.125, 0.2527], ["Sn", "16f", 0.125, 0.2907, 0.125], ["Sn", "16g", 0.125, 0.125, 0.5418]], "relaxed_in": "r²SCAN", "starting_structure": "a measured one from the Crystallography Open Database"}, "ground_state": {"method": "r²SCAN", "program": "dft", "energy_above_hull_meV_per_atom": 119, "magnetic_order": "antiferromagnetic"}, "notes_on_the_results": {"notes": ["The free electrons' plasma energy is 2.81 eV (3.1 along a, 2.8 along b and 2.5 along c). The plasmon is given for light polarised along a, where the crystal conducts best. With the transitions between bands, the lowest plasmon lies at 14.77 eV, where that polarisation's ε₁ rises through zero and ε₂, with the free electrons' part, is 0.36.", "For light polarised along a, the ε₂ of the transitions between bands is already over 1 at 0.3 eV, the lowest energy that is looked at, so no onset is given. A clear window, in which it stays under 1 just above the plasmon, is looked for only where the plasmon lies under 5 eV.", "At 633 nm, depending on the polarisation, the reflectance runs from 61 to 66%, a contrast of 6 points by the unrounded values.", "The absorption of a small sphere of it in water has no strong, clear peak between 0.5 and 5 eV, but rises to 58 μm² per μm³ by 5 eV. The sphere's plasmon needs ε₁ near −3.5 and a small ε₂.", "From 0.43 eV to 1.29 eV, ε₁ is negative for one polarisation and positive for another. But to count as hyperbolic it has to be larger in size than ε₂ in both, and no such range is 0.05 eV wide. Within that stretch it comes nearest at 1.00 eV, where ε is −14 + 50i along a, −3.1 + 58i along b and −5.4 + 63i along c.", "The order of its spins splits polarisations that the structure makes alike, so its contrast between polarisations and any hyperbolic range may owe something to that order, and aren't given as values.", "The remaining notes are on the crystal's structure and ground state.", "Its volume ends 10% larger than in the measured structure from which it began, which is beyond the usual error.", "Another structure of this formula, one built by analogy in space group I4/mcm, lies 41 meV per atom below the crystal.", "In its magnetic order, a distortion strains the crystal by up to 0.9% and shifts atoms by up to 0.09 Å, which is averaged out in the structure that is given."]}, "run_times": {"this_property": ["r²SCAN single point with independent-particle optics (24 atoms, 180 k-points, 186 empty bands, spin-polarised): 2.8 h on 16 vCPUs (AMD EPYC)."]}}